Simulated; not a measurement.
{"formula": "Na2Cu2MnTe4", "space_group": "C2/m", "property": "magnetic ground state among collinear orders", "method": {"name": "r²SCAN", "program": "dft", "known_error": "On metals of V to Ni other than oxides and halides in our tests, it told rightly whether a magnet has a net moment or is an antiferromagnet in 82 of 96, made strong magnets' net moments 14% too large on average, and gave moments to 13 of 22 that have no magnetic order. Its competing phases and elements may have used any of our builds. Put on one zero, their energies agreed within 0.13 meV per atom in nine of ten, but about one magnetic run in fifty ended in another state."}, "notes": ["The moments are spins alone, and a site's is that within a sphere whose radius is about 0.4 of its atom's shortest bond.", "A label such as Te1 counts that element's sites, in the structure's order.", "The values with spin–orbit coupling rest on a further run, with no atom moved and the spins started along c. All the others leave it out.", "The polarisation is averaged over about 0.1 eV.", "Moments that are too large can reverse the polarisation's sign, as they do in iron.", "In our tests r²SCAN made most magnetic metals' net moments too large, a few by over half. A weak moment can be several times too large, and even a large one may not be real."], "caution": "Some of these results are doubtful; see the notes after them.", "values": {"magnetic_order": "ferromagnetic", "kind_of_order_is_decided_in_this_method": true, "net_moment_μB_per_formula_unit": 3.66, "magnetisation_T": 0.19, "site_moments_μB": {"Cu": -0.05, "Mn": 4.15, "Te1": -0.04, "Te2": -0.12}, "spin_polarisation_at_fermi_level_percent": 41, "with_spin_orbit": {"sizes_of_spin_moments_μB": {"Mn": 4.16}, "net_spin_moment_μB_per_formula_unit": 3.87}, "without_it_on_the_same_k_points": {"sizes_of_spin_moments_μB": {"Mn": 4.15}, "net_spin_moment_μB_per_formula_unit": 3.77}, "list_of_orders": [{"order": "parallel spins", "energy_meV_per_magnetic_atom": 0}, {"order": "spins opposed in none of the Mn–Mn pairs at 4.02 Å, none at 7.71 Å and all at 8.13 Å", "energy_meV_per_magnetic_atom": 7.6}, {"order": "spins opposed in none of the Mn–Mn pairs at 4.02 Å, none at 7.71 Å and half at 8.13 Å", "energy_meV_per_magnetic_atom": 7.7}, {"order": "spins opposed in all of the Mn–Mn pairs at 4.02 Å, none at 7.71 Å and half at 8.13 Å", "energy_meV_per_magnetic_atom": 29}]}, "structure": {"cell": {"a": 15.693, "b": 4.036, "c": 7.701, "beta": 113.24}, "sites": [["Na", "4i", 0.1305, 0, 0.5653], ["Cu", "4i", 0.3062, 0, 0.014], ["Mn", "2a", 0, 0, 0], ["Te", "4i", 0.2022, 0, 0.206], ["Te", "4i", 0.4838, 0, 0.2371]], "relaxed_in": "r²SCAN", "starting_structure": "a calculated one from the Alexandria database"}, "ground_state": {"method": "r²SCAN", "program": "dft", "energy_above_hull_meV_per_atom": 33}, "notes_on_the_results": {"notes": ["By their coarse meshes of k-points, the list's energies can be several meV off.", "This is the lowest state found from seven collinear starts. The list's distances and energies, per Mn, are from rougher runs with fewer k-points, on the structure relaxed from parallel spins. With the two compared states relaxed and with the full k-points, the best other state of short period lies 9.8 meV per Mn higher. An order that turns over less often, as with two layers up and two down, or unevenly, as with one spin in four, lies closer to parallel spins, at +9.0 meV per Mn with the full k-points, but isn't counted as the best other state. The list leaves out further states, from +51 up."]}}